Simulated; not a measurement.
{"fragment": "Al(C2H5)2(EtCp)", "formula": "AlC11H19", "abbreviations": {"EtCp": "ethylcyclopentadienyl, C7H9"}, "face": "NiAl(110)", "about": "Part of a network of reactions for the thermal atomic layer deposition of NiAl on itself. The slab was cut from the crystal at rev-vdW-DF2's lattice (a = 2.881 Å), and is 6.2 Å thick, with its lowest 50% of atoms held and Al and Ni outermost. In rev-vdW-DF2 it had the lowest surface energy of 8 endings of 5 low-index faces that aren't polar, each in its smallest cell, at chemical potentials midway between those of the film's equilibria with its two neighbouring solids. In rev-vdW-DF2's tests of this slab with Cl, CO and an adatom, a finer k-mesh than the energies' moved an energy of adsorption by up to 0.02 eV (1.2%), a wider cell (where the site was the same) by 0.01 eV (1.1%), and more held layers by 0.04 eV (2.9%), where the percentages are of those energies' mean size.", "method": "Plane-wave PAW DFT. rev-vdW-DF2 made the structures and vibrations, from starts that learned potentials proposed, and r²SCAN+rVV10, optB88-vdW and RPBE are single points on those structures. optB88-vdW is close kin to rev-vdW-DF2, so their agreement shows little, and RPBE has no dispersion, so it binds large fragments too weakly. A star marks what is adsorbed. Each fragment is alone in its cell on a clean face, where a film that grows is crowded and rough. Energies are electronic, with no zero-point energy unless they say so. The slab is Al56Ni56, with its lowest 56 atoms held, in a cell of 1.64 nm² by 25 Å, with a dipole correction. Its k-mesh is 2×2 shifted for structures and 3×3 for energies, which are extrapolated from a Gaussian smearing of 0.2 eV. Each energy had a search for lower electronic states. rev-vdW-DF2's also tested for a magnet, and the other methods have spin only where it found one. Free molecules and solids were relaxed in rev-vdW-DF2 too, in cells and meshes of their own, and each method has one cutoff for them and the slab. Atoms count as bonded within 1.22 times the sum of their covalent radii plus 0.1 Å, and hollows of different stacking aren't told apart. Wavenumbers are with the slab held still, so by the reduced mass the stretch of a bond to one of its atoms is too low, by up to about half where that atom is much the lighter.", "search": "The learned potential PET-MAD relaxed 112 starts, which were made by docking it at random sites. It then tried 96 changes to the lowest. Another learned potential relaxed 144 more starts. DFT relaxed 5 of the proposed structures.", "known_errors": ["Against 9 binding energies of H, O and small molecules on Ru, Rh and Ir, derived from measurements, the mean absolute error was 0.33 eV (29% of the mean size) in rev-vdW-DF2, 0.49 (43%) in r²SCAN+rVV10, 0.33 (29%) in optB88-vdW and 0.29 (25%) in RPBE. In rev-vdW-DF2, all of them were too strong. RPBE's error is mostly that of NH₃ and two alkanes, which it binds too weakly or not at all. In rev-vdW-DF2, 7 differences between them of over 0.2 eV (0.61 on average) were 25% off, and 100% had the right sign. So rev-vdW-DF2 missed our pass mark (0.2 eV and 25%, with differences under 50% off and 85% right in sign). Trends between faces are barely tested. No measured case had a halogen, a precursor or a large ligand, or was on Mo or a compound.", "In all 26 whole reactions that were checked against tabulated enthalpies (of metal halides, carbonyls and RuO₄), all four methods put the way from the gaseous precursor to the film too far uphill, by a mean 1.6 to 1.9 eV a molecule (47% to 57% of the mean size). Their spread doesn't show this error, and how it's shared among the steps is unknown.", "A random 75 early fragments were searched again, about three times as hard and from another seed. In rev-vdW-DF2 that found a state over 0.1 eV lower (3% of a mean formation energy) in 6 of them, by at most 0.8 eV. The larger ones among them had had about 50 to 65 starts on PET-MAD, where later ones have 112."], "first_starts_that_became_something_else_on_PET-MAD": {"Al(C2H5)(EtCp)* + C2H5*": 5, "Al(C2H5)2* + (EtCp)*": 3, "Al(cyclo[C(CH2CH3)CHCCHCH])(C2H5)2* + H*": 1, "Al(cyclo[C(CH2CH3)CHCHCH(CH3)CHCH])(C2H5)* + H*": 1}, "adsorption_energy_eV": {"reaction": "Al(C2H5)2(EtCp)(g) → Al(C2H5)2(EtCp)*", "rev-vdW-DF2": -1.41, "r²SCAN+rVV10": -1.7, "optB88-vdW": -1.34, "RPBE": 0.59, "range": "2.29 eV, 182% of their mean size (0.36 eV without RPBE)", "signs": "differ, but only by RPBE's"}, "formation_energy_eV": {"reaction": "Al(solid) + 11 CH4(g) → Al(C2H5)2(EtCp)* + 12.5 H2(g)", "rev-vdW-DF2": 8.32, "r²SCAN+rVV10": 9.24, "optB88-vdW": 8.16, "RPBE": 11.83, "range": "3.67 eV, 39% of their mean size (1.08 eV without RPBE)", "signs": "agree"}, "desorption": {"about": "Whole, by detailed balance with an ideal gas, assuming that every collision sticks with no barrier, on 15 sites a nm². It may react sooner. The adsorbate's atoms vibrate harmonically on a rigid slab, with imaginary modes and those under 50 cm⁻¹ raised to that, which understates the entropy of what is loosely bound.", "°C": [200, 300, 400], "rev-vdW-DF2_zero_point_change_on_adsorbing_eV": -0.04, "free_energy_of_adsorption_at_10_Pa_eV": {"rev-vdW-DF2": [0.06, 0.36, 0.67], "r²SCAN+rVV10": [-0.23, 0.08, 0.38], "optB88-vdW": [0.13, 0.44, 0.74]}, "log10_rate_constant_per_s": {"rev-vdW-DF2": [4.4, 6.9, 8.7], "r²SCAN+rVV10": [1.3, 4.4, 6.6], "optB88-vdW": [5.2, 7.6, 9.3], "range": [3.9, 3.2, 2.7]}, "unbound_at_this_structure_or_too_weakly_bound_for_a_rate_in": ["RPBE"]}, "in_rev-vdW-DF2": {"bonded": "Al to 2 Al and 2 Ni; C to 1 Al; C to 1 Ni (×2); C to 1 Al and 1 Ni", "bonds_to_the_slab_Å": {"Al1–Ni(s)": [2.39, 2.75], "Al1–Al(s)": [2.92, 3.09], "C24–Al(s)": [2.52], "C26–Ni(s)": [2.09], "C28–Ni(s)": [2.17], "C28–Al(s)": [2.49], "C30–Ni(s)": [2.14]}, "own_bonds_Å": {"Al1–C2": 2.01, "C2–C5": 1.54, "Al1–C9": 2.02, "C9–C12": 1.54, "C16–C20": 1.53, "C20–C23": 1.5, "C23–C24": 1.39, "C24–C26": 1.47, "C26–C28": 1.49, "C23–C30": 1.45, "C28–C30": 1.44}, "bader_charge_e": -0.14, "bader_charges_e": {"Al1": 2.0, "C2": -0.64, "C5": 0.03, "C9": -0.64, "C12": 0.02, "C16": 0.03, "C20": 0.04, "C23": -0.07, "C24": -0.22, "C26": -0.22, "C28": -0.27, "C30": -0.14}, "work_function_eV": {"clean": 4.87, "with_it": 4.28}, "d_band_centre_of_the_bonded_atoms_when_clean_eV": -1.54, "largest_move_of_a_slab_atom_Å": 0.3, "wavenumbers_cm-1": "34 49 60 63 77 80 89 97 116 126 137 139 149 167 186 209 212 225 251 259 269 314 329 424 507 542 558 568 583 608 613 745 750 775 805 846 881 892 896 904 931 935 969 971 980 982 1000 1045 1049 1054 1153 1157 1160 1200 1207 1211 1221 1248 1287 1307 1350 1356 1361 1363 1385 1388 1390 1426 1443 1446 1447 1452 1455 1480 2823 2888 2888 2892 2897 2916 2918 2925 2926 2936 2948 2967 2970 2979 2988 2998 3017 3093 3126", "poses_and_their_eV_above_it_on_the_structures_mesh": [["Al to 2 Al and 2 Ni; C to 1 Al; C to 1 Ni (×2); C to 1 Al and 1 Ni", 0.0], ["Al to 2 Al and 2 Ni; C to 1 Ni; C to 1 Al", 0.21]], "structure_Å": "Al1 0.00 0.00 2.02; C2 -0.68 1.45 3.23; H3 -1.52 2.00 2.79; H4 0.15 2.19 3.24; C5 -1.00 1.02 4.67; H6 -0.14 0.55 5.16; H7 -1.31 1.87 5.30; H8 -1.83 0.29 4.70; C9 0.99 -1.39 3.11; H10 1.15 -2.36 2.61; H11 0.35 -1.60 3.99; C12 2.34 -0.84 3.59; H13 2.84 -1.52 4.30; H14 2.23 0.14 4.09; H15 3.05 -0.69 2.75; C16 -5.83 0.72 3.69; H17 -5.55 1.45 2.92; H18 -5.11 0.77 4.51; H19 -6.82 1.01 4.07; C20 -5.89 -0.69 3.09; H21 -6.67 -0.71 2.30; H22 -6.23 -1.42 3.85; C23 -4.59 -1.19 2.54; C24 -3.41 -0.47 2.41; H25 -3.28 0.58 2.70; C26 -2.30 -1.35 2.03; H27 -1.48 -1.39 2.78; C28 -2.93 -2.69 1.86; H29 -2.38 -3.58 2.19; C30 -4.34 -2.56 2.13; H31 -4.98 -3.39 2.43; Al(s) 0.68 -1.94 -0.05; Al(s) -1.71 1.49 -0.07; Ni(s) -1.66 -1.00 0.07; Ni(s) 0.65 0.59 -0.20; Al(s) -4.12 -0.16 0.02; Al(s) -1.70 -3.64 -0.08; Ni(s) -4.09 -2.84 0.03"}, "doubts": ["Some of these results are doubtful; see the notes after them."], "notes_on_the_results": {"doubts": ["It is 0.21 eV higher in rev-vdW-DF2 in the lowest pose found with no bond past the usual limit.", "In DFT 3 of its 5 starts didn't stay whole, and the lowest of those became Al(C2H5)2* + (EtCp)*, so this minimum may be a high and short-lived one, whose energy is no guide to how strongly the face binds it."]}, "run_times": ["a search for a fragment's poses with the learned potential PET-MAD (143 atoms): 1,449 s on 16 vCPUs (AMD EPYC).", "relaxations with a learned potential, and not DFT (143 atoms): 44 s on one shared H100.", "rev-vdW-DF2 relaxation of a slab, 6 runs (112 to 143 atoms): 39 to 2,405 s each on 16 vCPUs (AMD EPYC, Intel Xeon).", "rev-vdW-DF2 single point on a slab, with a search for lower electronic states, 3 runs (112 to 143 atoms): 30 to 455 s each on 16 vCPUs (AMD EPYC).", "r²SCAN+rVV10 single point on a slab, with a search for lower electronic states, 2 runs (112 to 143 atoms): 181 to 274 s each on 16 vCPUs (AMD EPYC).", "optB88-vdW single point on a slab, with a search for lower electronic states, 2 runs (112 to 143 atoms): 49 to 75 s each on 16 vCPUs (AMD EPYC).", "RPBE single point on a slab, with a search for lower electronic states, 2 runs (112 to 143 atoms): 39 to 60 s each on 16 vCPUs (AMD EPYC).", "rev-vdW-DF2 force constants of an adsorbate by finite differences in the DFT code, 6 runs (143 atoms): 716 to 2,448 s each on 16 vCPUs (AMD EPYC, Intel Xeon)."]}